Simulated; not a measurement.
{"formula": "TlAc3O3", "space_group": "C2/m", "property": "electric field gradients and quadrupole couplings", "method": {"name": "r²SCAN+rVV10", "program": "dft", "known_error": "In our tests on 74 crystals, 83 quadrupole couplings of various elements lay typically 10% from the measured ones, and within 25% four times in five, though small ones can be far off."}, "notes": ["The gradients are for atoms at rest. Vzz is the tensor's principal value of largest size. A coupling is the size of eQVzz/h, for the isotope's tabulated quadrupole moment Q (Stone, IAEA, INDC(NDS)-0833, 2021). A site's number counts its element's sites in the structure's order.", "Spin–orbit coupling is left out, which can move the gradients at and beside Tl. In our tests it moved some heavy elements' by next to nothing, and Bi's in Bi₂Se₃ by over half."], "values": {"sites": {"Tl": {"Vzz_1e21_V_per_m2": -51.3, "asymmetry": 0.36}, "Ac1": {"Vzz_1e21_V_per_m2": 50.0, "asymmetry": 0.77}, "Ac2": {"Vzz_1e21_V_per_m2": 43.2, "asymmetry": 0.26}, "Ac3": {"Vzz_1e21_V_per_m2": 23.8, "asymmetry": 0.64}, "O1": {"Vzz_1e21_V_per_m2": 1.06, "asymmetry": 0.14, "Vzz_axis": "towards a neighbouring Ac", "isotope": "17O", "quadrupole_coupling_size_MHz": 0.655, "highest_NQR_line_MHz": 0.196}, "O2": {"Vzz_1e21_V_per_m2": -0.87, "asymmetry": 0.7, "Vzz_axis": "at 21° to its shortest bond (to Ac)", "isotope": "17O", "quadrupole_coupling_size_MHz": 0.537, "highest_NQR_line_MHz": 0.149}, "O3": {"Vzz_1e21_V_per_m2": 2.52, "asymmetry": 0.16, "Vzz_axis": "at 84° to its shortest bond (to Ac)", "isotope": "17O", "quadrupole_coupling_size_MHz": 1.56, "highest_NQR_line_MHz": 0.466}}}, "structure": {"cell": {"a": 15.298, "b": 4.162, "c": 12.982, "beta": 122.48}, "sites": [["Tl", "4i", 0.1011, 0, 0.1541], ["Ac", "4i", 0.1544, 0, 0.7003], ["Ac", "4i", 0.3753, 0, 0.6054], ["Ac", "4i", 0.3765, 0, 0.0636], ["O", "4i", 0.1756, 0, 0.517], ["O", "4i", 0.1925, 0, 0.9045], ["O", "4i", 0.4365, 0, 0.3112]], "relaxed_in": "r²SCAN+rVV10", "starting_structure": "a calculated one from the Alexandria database"}, "ground_state": {"method": "r²SCAN+rVV10", "program": "dft", "energy_above_hull_meV_per_atom": 17, "magnetic_order": "none"}, "notes_on_the_results": {"notes": ["By Löwdin's projections, O1's p orbital along the axis of Vzz holds 1.61 electrons, and the two across it 1.62 each on average; O2's p orbital along the axis of Vzz holds 1.61 electrons, and the two across it 1.60 each on average; O3's p orbital along the axis of Vzz holds 1.60 electrons, and the two across it 1.62 each on average. These counts move charge from anions to cations, so they compare only between sites with like neighbours, and to about 0.03 electron. In our tests an imbalance of under 0.2 electron followed the gradient poorly.", "At Tl, Ac1, Ac2 and Ac3, a coarser mesh of k-points may change the gradient by up to a quarter, or by 0.04 × 10²¹ V/m² where it is small.", "We haven't compared a gradient at Tl, Ac1, Ac2 and Ac3 with measurement, so the known error doesn't cover it.", "The remaining notes are on the crystal's structure and ground state.", "Spin–orbit coupling takes the ground state's density of states at the Fermi level from 0.23 to 0.15 per eV per atom."]}, "run_times": {"this_property": ["r²SCAN+rVV10 single point with electric field gradients, 2 runs (14 atoms): 17 s (288 k-points) and 48 s (525 k-points) on 16 vCPUs.", "r²SCAN+rVV10 single point (14 atoms, 288 k-points): 43 s on 16 vCPUs (Intel Xeon).", "Together these used 29 vCPU-minutes."]}}